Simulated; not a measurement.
{"formula": "CdP2", "space_group": "P4_32_12", "property": "point defect", "of": {"defect": "O on P's site", "site": ["P", "8b", 0.0202, 0.0231, 0.626]}, "method": {"name": "HSE06 supercell at one k-point, with the atoms held where r²SCAN left them after a search in PBEsol, and corrected for its size", "program": "VASP 6.6.1, with our DFT code for the band gap and the permittivities, and pydefect 0.10.1 for the correction", "known_error": "Twenty donors' levels were 0.13 eV from measured ones on average, but the eight deeper than 0.1 eV were 0.3 off and the worst 1.2."}, "notes": ["Charges from +1 to −1 were calculated, in a supercell of 96 atoms whose images lie 10.6 Å apart. There, at one mean-value k-point, away from Γ, VASP relaxed eleven defect structures with PBEsol, and then, with r²SCAN, the best at each charge that the defect held. A relaxation stops, often at its first step in the second functional, once it is predicted to gain under 4 meV more in the first or 8 meV in the second, and that gain is counted. One that runs out of steps may have up to 50 meV left. The size correction (after Kumagai and Oba) uses a static permittivity of 10.4 to 10.8 by axis. Of two sites it is on the one that is lowest at a charge of +1, by 0.27 eV in PBEsol. Its other charges were started only there, and on another site its levels may differ.", "Only the nearest neighbours are listed, so longer bonds may be left out.", "The remaining notes are on the crystal's structure and ground state.", "The gap in r²SCAN is typically 20 to 30% too narrow, by our tests."], "values": {"host_band_gap_eV": 2.14, "stable_charges": [1, -1], "transition_levels": [{"charges": "+1/-1", "above_valence_band_eV": 1.12, "below_conduction_band_eV": 1.02}]}, "structure": {"cell": {"a": 5.317, "c": 19.838}, "sites": [["Cd", "8b", 0.1264, 0.3477, 0.2016], ["P", "8b", 0.0202, 0.0231, 0.626], ["P", "8b", 0.1925, 0.7147, 0.4348]], "relaxed_in": "r²SCAN", "starting_structure": "a calculated one from the Materials Project"}, "ground_state": {"method": "r²SCAN", "program": "our DFT code", "energy_above_hull_meV_per_atom": 0, "magnetic_order": "none"}, "notes_on_the_results": {"notes": ["VASP then ran HSE06 on three of the defect's structures and on the perfect cell, with the atoms held. Those are the states that were stable in r²SCAN or might become so, and the hybrid hasn't tested any other charge. The valence-band top is the perfect cell's highest level, moved by r²SCAN's step from its k-point to the true top, and the gap of 2.1 eV is HSE06's by our DFT code.", "As the Fermi level rises through the gap, the defect's charge goes from +1 to −1. (+1/−1) lies 1.12 eV above the valence-band top and 1.02 eV below the conduction-band bottom. It takes more than one electron at once (negative U), and there the charge 0 lies 0.17 eV higher.", "Counting from the valence-band top, the study from r²SCAN's energies, in the same gap, has (+1/−1) at 1.01 eV.", "At a charge of +1, it has 2 P at 1.70 to 1.74 Å, where P had 2 P at 2.17 to 2.22 Å and 2 Cd at 2.60 Å (of which 2 Cd are now 3.24 to 3.28 Å away), and lies 0.4 Å off the site. At a charge of −1, it has 1 P at 1.61 Å and 2 Cd at 2.37 Å, where P had 2 P at 2.17 to 2.22 Å and 2 Cd at 2.60 Å (of which 1 P is now 2.95 Å away), and lies 0.9 Å off the site."]}, "run_times": {"this_property": ["Our DFT code, r²SCAN single point (24 atoms, 18 k-points): 18 s on 4 vCPUs (AMD EPYC).", "Our DFT code, HSE06 single point with band energies (24 atoms, 18 k-points, bands at 4 k-points): 2.9 min on 16 vCPUs (AMD EPYC).", "Our DFT code, r²SCAN single point with band energies (24 atoms, 36 k-points, bands at 4 k-points): 22 s on 4 vCPUs (AMD EPYC).", "Our DFT code, r²SCAN DFPT Γ-point phonons, permittivity and Born charges with their ground state (24 atoms, 32 k-points, further k-points of its own for the field's response): 2.2 min on 16 vCPUs (AMD EPYC).", "pydefect, finite-size charge corrections, 12 runs: 2 to 4 s each on 4 vCPUs (AMD EPYC), summing to 36 s.", "Its runs, timed or not, include those on the perfect crystal, and the semilocal search for the defect's structures."]}}